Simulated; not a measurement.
{"formula": "LaNi2SnSb", "space_group": "P4/nmm", "property": "optical response and colour of a metal", "method": {"name": "r²SCAN", "program": "dft", "known_error": "In our tests on 21 metals, its reflectance near 633 nm missed the measured one by 4 percentage points in the median, but by 19 to 28 in copper, TiN and AuAl₂, and in an earlier test by 38 in VN."}, "notes": ["The spectrum is that of independent particles, without local fields or spin–orbit coupling. The free electrons' damping isn't calculated, but taken as 0.1 eV. The transitions between bands are smeared by 0.1 eV, and their lifetimes, which would smooth peaks and dips, are left out.", "A reflectance is a flat surface's at normal incidence, and the colour is that of its mirror reflection in daylight. They and ε are means over polarisations. The film is free-standing and has that mean ε, and the sunlight is AM1.5G. The sphere is far smaller than the wavelength, and a value for a range is a mean over photon energy. The dip is the lowest clear local minimum from 390 to 750 nm, and its place is only rough.", "r²SCAN misplaces the f levels of La, so the transitions from or to them are unreliable.", "The lowest plasmon is taken as the first energy at which ε₁ rises through zero with an ε₂ under 2, or under 5 if that zero is sharp. The strongest peak of energy loss can lie far higher. Over 8 eV ε₁ often grazes zero, so the plasmon can be many eV wide, and another zero could have counted. Its energy hasn't been tested against measurement."], "structure": {"origin_choice": 2, "cell": {"a": 4.42, "c": 10.278}, "sites": [["La", "2c", 0.25, 0.25, 0.2397], ["Ni", "2a", 0.75, 0.25, 0], ["Ni", "2c", 0.25, 0.25, 0.6293], ["Sn", "2b", 0.75, 0.25, 0.5], ["Sb", "2c", 0.25, 0.25, 0.8742]], "relaxed_in": "r²SCAN", "starting_structure": "a calculated one from the Open Quantum Materials Database"}, "values": {"unscreened_plasma_energy_of_free_electrons_eV": 4.38, "least_unscreened_plasma_energy_over_polarisations_eV": 3.93, "polarisation_of_plasmon_and_onset": "across c", "lowest_plasmon_eV": 14.61, "interband_onset_eV": null, "reflectance_percent": {"450 nm": 38, "550 nm": 44, "633 nm": 47, "650 nm": 47}, "permittivity_at_633_nm": {"ε1": 1.7, "ε2": 15}, "dip_in_reflectance": {"wavelength_nm": 420, "reflectance_percent": 37}, "interband_ε2": {"0.5 eV": 43, "0.75 eV": 26, "1 eV": 18, "1.25 eV": 14, "1.5 eV": 13, "2 eV": 14, "3 eV": 10, "5 eV": 8.7}, "colour_CIELAB": {"L*": 72, "a*": 0, "b*": 6, "C*": 6}, "sunlight_absorbed_by_an_opaque_piece_percent": 48, "daylight_through_a_10_nm_film_percent": 34, "width_of_hyperbolic_range_eV": 0.0, "absorption_of_a_small_sphere_in_water_um2_per_um3": {"400 to 700 nm": 17, "700 to 1350 nm": 9.0}, "mean_interband_ε2_from_800_to_2500_nm": 21}, "ground_state": {"method": "r²SCAN", "program": "dft", "energy_above_hull_meV_per_atom": 8, "magnetic_order": "none"}, "notes_on_the_results": {"notes": ["The free electrons' plasma energy is 4.38 eV (4.6 across c and 3.9 along c). The plasmon is given for light polarised across c, where the crystal conducts best. That polarisation's ε₁ first rises through zero at 1.42 eV, but with an ε₂ of 17 that is too damped to count as a plasmon. The lowest zero that is sharp, or has little loss, is the plasmon at 14.61 eV.", "Up to 8 eV, the mean ε₂ of the transitions between bands has local peaks of 13 at 3.8 eV and 11 at 5.4 eV. For light polarised across c, the ε₂ of the transitions between bands is already over 1 at 0.3 eV, the lowest energy that is looked at, so no onset is given. A clear window, in which it stays under 1 just above the plasmon, is looked for only where the plasmon lies under 5 eV.", "At 633 nm, by axis, ε is −0.22 + 16i across c and 5.4 + 12i along c. Depending on the polarisation, it reflects 51% across c and 39% along c, a contrast of 12 points.", "Between 0.5 and 5 eV, a small sphere of it in water absorbs with its most prominent peak at 1.47 eV, where its cross-section for each volume is 13 μm² per μm³ and ε is −2.0 + 7.7i for the polarisation that absorbs most. By 5 eV that cross-section has risen further, to 49. The sphere's plasmon needs ε₁ near −3.5 and a small ε₂.", "From 3.91 eV to 4.79 eV, ε₁ is negative for one polarisation and positive for another, and that is the widest of several such stretches. But to count as hyperbolic it has to be larger in size than ε₂ in both, and no such range is 0.05 eV wide. Within that stretch it comes nearest at 4.48 eV, where ε is −1.2 + 9.3i across c and 1.6 + 8.2i along c."]}, "run_times": {"this_property": ["r²SCAN single point with independent-particle optics (10 atoms, 294 k-points, 147-point k-mesh for the optics, 180 bands, k·p interpolation between the k-points): 1.8 min on 4 vCPUs (AMD EPYC)."]}}